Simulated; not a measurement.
{"fragment": "Ta(N(CH3)2)4(NH3)", "formula": "TaC8H27N5", "face": "ε-TaN(10-11)", "about": "Part of a network of reactions for the thermal atomic layer deposition of TaN on itself. The slab was cut from the crystal at rev-vdW-DF2's lattice (a = 5.210, c = 2.913 Å), and is 9.2 Å thick, with its lowest 58% of atoms held and N outermost. In rev-vdW-DF2 it had the lowest surface energy of 12 endings with the film's own formula, of 4 low-index faces that aren't polar, each in its smallest cell. In rev-vdW-DF2's tests of this slab with Cl, CO and an adatom, a finer k-mesh than the energies' moved an energy of adsorption by up to 0.02 eV (0.7%), a wider cell (where the site was the same) by 0.006 eV (0.3%), and more held layers by 0.03 eV (1.1%), where the percentages are of those energies' mean size. Vibrations are taken on a rigid slab, so by the reduced mass the stretch of a bond to one of its N, other than H's, can be a quarter or more too low. The film is taken to be this form of the crystal, though it may grow in another, or be amorphous.", "method": "Plane-wave PAW DFT. rev-vdW-DF2 made the structures and vibrations, from starts that learned potentials proposed, and r²SCAN+rVV10, optB88-vdW and RPBE are single points on those structures. optB88-vdW is close kin to rev-vdW-DF2, so their agreement shows little, and RPBE has no dispersion, so it binds large fragments too weakly. A star marks what is adsorbed. Each fragment is alone in its cell on a clean face, where a film that grows is crowded and rough. Energies are electronic, with no zero-point energy unless they say so. The slab is Ta84N84, with its lowest 98 atoms held, in a cell of 1.96 nm² by 27.5 Å, with a dipole correction. Its k-mesh is 2×2 shifted for structures and 2×2 shifted for energies, which are extrapolated from a Gaussian smearing of 0.2 eV. Each energy had a search for lower electronic states. rev-vdW-DF2's also tested for a magnet, and the other methods have spin only where it found one. Free molecules and solids were relaxed in rev-vdW-DF2 too, in cells and meshes of their own, and each method has one cutoff for them and the slab. Atoms count as bonded within 1.22 times the sum of their covalent radii plus 0.1 Å, and hollows of different stacking aren't told apart. Wavenumbers are with the slab held still, so by the reduced mass the stretch of a bond to one of its atoms is too low, by up to about half where that atom is much the lighter.", "search": "The learned potential PET-MAD relaxed 112 starts, which were made by docking it at random sites. It then tried 96 changes to the lowest. Another learned potential relaxed 144 more starts. DFT relaxed 4 of the proposed structures.", "known_errors": ["Against 9 binding energies of H, O and small molecules on Ru, Rh and Ir, derived from measurements, the mean absolute error was 0.33 eV (29% of the mean size) in rev-vdW-DF2, 0.49 (43%) in r²SCAN+rVV10, 0.33 (29%) in optB88-vdW and 0.29 (25%) in RPBE. In rev-vdW-DF2, all of them were too strong. RPBE's error is mostly that of NH₃ and two alkanes, which it binds too weakly or not at all. In rev-vdW-DF2, 7 differences between them of over 0.2 eV (0.61 on average) were 25% off, and 100% had the right sign. So rev-vdW-DF2 missed our pass mark (0.2 eV and 25%, with differences under 50% off and 85% right in sign). Trends between faces are barely tested. No measured case had a halogen, a precursor or a large ligand, or was on Mo or a compound.", "In all 26 whole reactions that were checked against tabulated enthalpies (of metal halides, carbonyls and RuO₄), all four methods put the way from the gaseous precursor to the film too far uphill, by a mean 1.6 to 1.9 eV a molecule (47% to 57% of the mean size). Their spread doesn't show this error, and how it's shared among the steps is unknown.", "A random 75 early fragments were searched again, about three times as hard and from another seed. In rev-vdW-DF2 that found a state over 0.1 eV lower (3% of a mean formation energy) in 6 of them, by at most 0.8 eV. The larger ones among them had had about 50 to 65 starts on PET-MAD, where later ones have 112."], "first_starts_that_became_something_else_on_PET-MAD": {"Ta(N(CH3)2)3(NH3)* + N(CH3)2*": 25, "Ta(N(CH3)2)3* + N(CH3)2* + NH3*": 2, "Ta(N(CH3)2)2(NH3)* + 2 N(CH3)2*": 2, "Ta(N(CH3)2)4* + NH3*": 2, "others": 1}, "formation_energy_eV": {"reaction": "Ta(solid) + 8 CH4(g) + 5 NH3(g) → Ta(N(CH3)2)4(NH3)* + 10 H2(g)", "rev-vdW-DF2": 3.33, "r²SCAN+rVV10": 3.74, "optB88-vdW": 2.78, "RPBE": 8.85, "range": "6.07 eV, 130% of their mean size (0.96 eV without RPBE)", "signs": "agree"}, "in_rev-vdW-DF2": {"bonded": "Ta to 1 N and 2 Ta; N to 1 Ta (×2); C to 1 Ta; H to 1 Ta", "bonds_to_the_slab_Å": {"Ta1–N(s)": [2.11], "Ta1–Ta(s)": [3.04, 3.27], "N15–Ta(s)": [2.27], "C29–Ta(s)": [2.79], "H30–Ta(s)": [2.17], "N33–Ta(s)": [2.33]}, "own_bonds_Å": {"Ta1–N6": 2.08, "C2–N6": 1.46, "N6–C7": 1.46, "Ta1–N15": 2.21, "C11–N15": 1.48, "N15–C16": 1.49, "Ta1–N24": 2.05, "C20–N24": 1.46, "N24–C25": 1.45, "C29–H30": 1.16, "Ta1–N33": 2.23, "C29–N33": 1.47, "N33–C34": 1.47, "Ta1–N38": 2.36}, "bader_charge_e": 0.15, "bader_charges_e": {"Ta1": 2.35, "C2": 0.34, "N6": -1.11, "C7": 0.34, "C11": 0.27, "N15": -1.2, "C16": 0.29, "C20": 0.33, "N24": -1.1, "C25": 0.33, "C29": 0.21, "N33": -1.16, "C34": 0.29, "N38": -1.09}, "work_function_eV": {"clean": 4.27, "with_it": 3.23}, "d_band_centre_of_the_bonded_atoms_when_clean_eV": 0.84, "largest_move_of_a_slab_atom_Å": 0.2, "wavenumbers_cm-1": "54 59 61 72 90 109 115 127 138 144 161 187 198 208 222 225 232 234 242 245 250 269 281 285 291 298 302 307 327 335 345 359 366 372 388 407 410 411 420 521 523 541 543 551 638 890 893 932 946 996 1012 1023 1030 1040 1058 1065 1069 1078 1085 1113 1114 1115 1118 1123 1125 1187 1200 1207 1215 1246 1307 1361 1369 1373 1384 1394 1395 1399 1401 1408 1412 1424 1425 1427 1433 1439 1440 1447 1453 1457 1464 1467 1471 1523 1588 1596 2291 2724 2794 2825 2855 2863 2874 2880 2883 2890 2900 2907 2921 2928 2943 2956 2971 2983 2993 3016 3019 3025 3039 3047 3253 3385 3447", "poses_and_their_eV_above_it_on_the_structures_mesh": [["Ta to 1 N and 2 Ta; N to 1 Ta (×2); C to 1 Ta; H to 1 Ta", 0.0], ["Ta to 1 N and 2 Ta; N to 1 Ta (×2); C to 1 Ta; H to 1 Ta", 0.17], ["Ta to 1 N and 2 Ta; C to 1 Ta; H to 1 Ta; N to 1 Ta", 0.31]], "structure_Å": "Ta1 0.00 0.00 2.08; C2 1.02 -1.09 4.91; H3 2.08 -0.99 5.23; H4 0.90 -2.05 4.40; H5 0.42 -1.14 5.84; N6 0.58 0.03 4.08; C7 0.64 1.23 4.90; H8 0.09 1.11 5.86; H9 1.69 1.48 5.17; H10 0.21 2.09 4.37; C11 -0.72 -3.14 2.16; H12 -0.55 -3.17 3.25; H13 0.20 -3.41 1.62; H14 -1.47 -3.91 1.91; N15 -1.22 -1.81 1.74; C16 -2.61 -1.73 2.25; H17 -3.08 -0.78 1.95; H18 -2.63 -1.81 3.35; H19 -3.20 -2.57 1.83; C20 -2.21 0.83 4.11; H21 -3.28 0.58 3.94; H22 -1.74 0.00 4.63; H23 -2.19 1.73 4.75; N24 -1.56 1.10 2.82; C25 -2.29 2.18 2.20; H26 -1.81 2.53 1.28; H27 -2.41 3.03 2.89; H28 -3.33 1.86 1.92; C29 1.19 2.76 1.73; H30 1.95 3.46 1.20; H31 1.27 3.05 2.79; H32 0.15 2.91 1.41; N33 1.64 1.38 1.47; C34 2.98 1.25 2.05; H35 3.60 2.13 1.84; H36 3.51 0.36 1.64; H37 2.94 1.10 3.15; N38 1.85 -1.46 2.17; H39 2.44 -1.52 1.32; H40 1.61 -2.44 2.35; H41 2.46 -1.17 2.94; Ta(s) 1.31 0.89 -0.78; Ta(s) -1.04 -1.30 -0.46; N(s) -0.60 0.65 0.17; Ta(s) 1.05 4.36 -0.55"}, "doubts": ["Some of these results are doubtful; see the notes after them."], "notes_on_the_results": {"doubts": ["In DFT 1 of its 4 starts didn't stay whole, and the lowest of those became Ta(N(CH3)2)3(NH3)* + N(CH3)2*, so this minimum may be a high and short-lived one, whose energy is no guide to how strongly the face binds it."]}, "run_times": ["a search for a fragment's poses with the learned potential PET-MAD (209 atoms): 3,373 s on 16 vCPUs (Intel Xeon).", "relaxations with a learned potential, and not DFT (209 atoms): 39 s on one shared H100.", "rev-vdW-DF2 relaxation of a slab, 5 runs (168 to 209 atoms): 202 to 3,946 s each on 16 vCPUs (AMD EPYC, Intel Xeon).", "a run of the DFT code that needed more memory, 3 runs (168 to 209 atoms): 312 to 1,437 s each on 16 vCPUs (AMD EPYC, Intel Xeon).", "rev-vdW-DF2 relaxation of a slab (209 atoms): 9,858 s on 32 vCPUs (Intel Xeon).", "rev-vdW-DF2 single point on a slab, with a search for lower electronic states, 2 runs (168 to 209 atoms): 716 to 890 s each on 32 vCPUs (AMD EPYC).", "r²SCAN+rVV10 single point on a slab, with a search for lower electronic states, 2 runs (168 to 209 atoms): 779 to 1,000 s each on 16 vCPUs (AMD EPYC, Intel Xeon).", "optB88-vdW single point on a slab, with a search for lower electronic states, 2 runs (168 to 209 atoms): 259 to 496 s each on 16 vCPUs (AMD EPYC, Intel Xeon).", "RPBE single point on a slab, with a search for lower electronic states, 2 runs (168 to 209 atoms): 161 to 431 s each on 16 vCPUs (AMD EPYC, Intel Xeon).", "rev-vdW-DF2 single point on a slab, with a search for lower electronic states (168 atoms): 192 s on 16 vCPUs (AMD EPYC).", "rev-vdW-DF2 force constants of an adsorbate by finite differences in the DFT code, 7 runs (209 atoms): 4,276 to 13,136 s each on 16 vCPUs (AMD EPYC, Intel Xeon)."]}